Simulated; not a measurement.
{"formula": "Co2SnTa4Se12", "space_group": "C2/m", "property": "Mössbauer parameters", "of": {"nucleus": "119Sn"}, "method": {"name": "r²SCAN+rVV10", "program": "dft", "known_error": "In our tests its isomer shifts missed 27 measured ones by 0.12 mm/s on average, and its splittings were typically a quarter off, and too large for tin(II)."}, "notes": ["The parameters are for atoms at rest. Velocities are for the γ ray of 23.87 keV. The splitting has the sign of eQVzz, for the excited level's tabulated quadrupole moment Q of −132 mb (Stone, IAEA, INDC(NDS)-0833, 2021).", "The isomer shift is against CaSnO₃ or SnO₂, from the density at the nucleus by a straight line that is fitted to the measured shifts of 27 sites. How well it ranks similar crystals hasn't been tested.", "Spin–orbit coupling is left out, which can move the gradients at and beside Sn and Ta. In our tests it moved some heavy elements' by next to nothing, and Bi's in Bi₂Se₃ by over half."], "caution": "The crystal's structure or ground state is in some doubt; see the notes after the results.", "values": {"sites": {"Sn": {"isomer_shift_mm_per_s": 2.65, "quadrupole_splitting_mm_per_s": 0.44, "Vzz_1e21_V_per_m2": -5.2, "asymmetry": 0.35, "Vzz_axis": "along b"}}}, "structure": {"cell": {"a": 13.168, "b": 3.383, "c": 19.933, "beta": 106.99}, "sites": [["Co", "4i", 0.2386, 0, 0.292], ["Sn", "2a", 0, 0, 0], ["Ta", "4i", 0.2525, 0, 0.5903], ["Ta", "4i", 0.3596, 0, 0.8328], ["Se", "4i", 0.0163, 0, 0.8632], ["Se", "4i", 0.1325, 0, 0.4545], ["Se", "4i", 0.1738, 0, 0.7529], ["Se", "4i", 0.2106, 0, 0.0917], ["Se", "4i", 0.3827, 0, 0.3959], ["Se", "4i", 0.391, 0, 0.7081]], "relaxed_in": "r²SCAN+rVV10", "starting_structure": "a calculated one from the Open Quantum Materials Database"}, "ground_state": {"method": "r²SCAN+rVV10", "program": "dft", "energy_above_hull_meV_per_atom": 25, "magnetic_order": "none"}, "notes_on_the_results": {"notes": ["At Sn, a coarser mesh of k-points changes the quadrupole splitting by 0.09 mm/s.", "By Löwdin's projections, Sn's valence shell holds 1.64 s and 2.10 p electrons, of which the p orbital along the axis of Vzz holds 0.82 electrons, and the two across it 0.64 each on average. These counts move charge from anions to cations, so they compare only between sites with like neighbours, and to about 0.03 electron. In our tests an imbalance of under 0.2 electron followed the gradient poorly. In a few test crystals an s electron was worth about +3.6 mm/s of shift, and a p electron −0.4.", "The remaining notes are on the crystal's structure and ground state.", "The ground state's bands, in r²SCAN+rVV10, touch or overlap only slightly, and that functional can close a real gap."]}, "run_times": {"this_property": ["r²SCAN+rVV10 single point with electric field gradients, 2 runs (19 atoms): 41 s (216 k-points) and 68 s (480 k-points) on 16 vCPUs (Intel Xeon).", "r²SCAN+rVV10 single point (19 atoms, 216 k-points): 40 s on 16 vCPUs (AMD EPYC).", "Together these used 40 vCPU-minutes."]}}